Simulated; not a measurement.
{"formula": "V2O3", "space_group": "R-3c", "property": "relaxed structure and ground state", "method": {"name": "vdW-DF3-opt2", "program": "VASP 6.6.1", "in_general": "The crystal is relaxed with density functional theory in VASP, a plane-wave PAW code, using vdW-DF3-opt2, a nonlocal van der Waals functional, with spin. DFT starts from a learned potential's guess (PET-MAD or PET-OMat) where that lies near the starting structure, and from the starting structure too where the guess goes far. A few collinear magnetic orders are tried wherever a moment survives, and the relaxation keeps the starting symmetry unless such an order lowers it. All this is at 0 K, for perfectly ordered crystals, without zero-point energy, spin–orbit coupling or a Hubbard U. VASP gives the energies, forces and stresses, and our own optimiser moves the atoms and the cell, with the stress corrected for the finite cutoff.", "caveats": ["This functional's exchange is a GGA's, which makes a magnetic insulator's gap far too narrow, or closes it. In our test rev-vdW-DF2 gave NiCl₂ 1.0 eV, where HSE06 gave 4.2.", "The ground state's runs didn't search the filling of the open d or f shell, so a state of lower energy, perhaps with a gap, may have been missed."]}, "notes": ["This functional's exchange is a GGA's, which makes a magnetic insulator's gap far too narrow, or closes it. In our test rev-vdW-DF2 gave NiCl₂ 1.0 eV, where HSE06 gave 4.2."], "caution": "Some of these results are doubtful; see the notes after them.", "structure": {"cell": {"a": 4.812, "c": 14.253}, "sites": [["V", "12c", 0, 0, 0.1598], ["O", "18e", 0.3252, 0, 0.25]], "relaxed_in": "vdW-DF3-opt2", "starting_structure": "a measured one from the Crystallography Open Database", "before_relaxation": {"space_group": "R-3c", "cell": {"a": 4.942, "c": 14.016}, "sites": [["V", "12c", 0, 0, 0.1533], ["O", "18e", 0.3198, 0, 0.25]]}}, "values": {"volume_Å3_per_atom": 9.53, "density_g_per_cm3": 5.22, "formation_energy_eV_per_atom": -2.49, "band_gap_eV": 0.0, "magnetic_order": "ferromagnetic", "net_spin_moment_μB_per_formula_unit": 2.21, "largest_atomic_spin_moment_μB": 0.83}, "measured": ["Measured at an unlisted temperature: a = 4.942 Å and c = 14.016 Å (Rozier et al., Zeitschrift für anorganische und allgemeine Chemie 628, 1236, 2002; COD 1532124). The relaxed volume is 3.6% smaller. In the measured cell, the relaxed fractional coordinates put every atom within 0.10 Å of its measured place."], "notes_on_the_results": {"notes": ["Relaxed V₂O₃: space group R-3c, 10 atoms in the primitive cell, 9.53 Å³ per atom, 5.22 g/cm³", "Neighbours: V has 6 O (3 at 1.96 and 3 at 2.03 Å) [VO₆ octahedron, angles 84 to 93°]. O has 4 V (2 at 1.96 and 2 at 2.03 Å). The shortest V–V distance is 2.57 Å.", "Formation energy: −2.490 eV per atom, from bcc V (space group Im-3m) and O₂ molecules.", "Magnetism: undecided, since the lowest states are too close to rank with confidence. One has opposed spins and no net moment, and the results here are for another, which is ferromagnetic, with a net moment of 2.21 μB per formula unit (μ₀M = 0.541 T). The moments within atomic spheres, whose radii are about 0.4 of each atom's shortest bond and so grow with it, are V 0.83 μB.", "This is the lowest state found from 12 collinear starts. On the structure relaxed from parallel spins, rougher runs with fewer k-points give the states these energies in meV per V, by the share of V–V pairs that are opposed: parallel, 0; all at 2.57 Å, 2/3 at 2.79 Å and 1/3 at 3.66 Å, +8.0; all at 2.57 Å, 1/3 at 2.79 Å and 2/3 at 3.66 Å, +9.8; half at 2.57 Å, all at 2.79 Å and half at 3.66 Å, +14.3. With each relaxed and with the full k-points, the best other state lies 0.1 meV per V higher. The list leaves out further states, from +16.6 up.", "Band gap (vdW-DF3-opt2): none, so it is a metal. Its electrons could fill whole bands, but these overlap the next by at least 1.21 eV. The density of states at the Fermi level, averaged over about 0.1 eV, is 0.18 per eV per atom. Its spin polarisation is 15%, in favour of the majority spin."]}, "run_times": {"this_calculation": ["VASP, vdW-DF3-opt2 single point, 10 runs (10 atoms): from 35 s (196 k-points, light settings) to 3.5 min (8×8×8 k-mesh, spin-polarised) on 16 vCPUs, summing to 13 min.", "VASP, vdW-DF3-opt2 single point, 10 runs (spin-polarised): from 1.7 min (20 atoms, 98 k-points, light settings) to 16 min (40 atoms, 64 k-points, light settings) on 32 vCPUs, summing to 54 min.", "The learned potential PET-OMat, finite-difference Hessian to precondition DFT's relaxation, 5 runs: from 11 s (10 atoms) to 13 s (20 atoms) on 4 vCPUs (AMD EPYC), summing to 60 s.", "VASP, vdW-DF3-opt2 relaxation, 2 runs (10 atoms, 6×6×6 k-mesh, spin-polarised): 2.8 min (3 steps) and 8.9 min (8 steps) on 16 vCPUs (AMD EPYC).", "VASP, vdW-DF3-opt2 relaxation, 3 runs (20 atoms, spin-polarised): from 12 min (108 k-points, 5 steps) to 20 min (96 k-points, 5 steps) on 32 vCPUs, summing to 51 min.", "VASP, vdW-DF3-opt2 single point with band energies (10 atoms, 8×8×8 k-mesh, bands at 162 k-points, spin-polarised): 6.5 min on 16 vCPUs (AMD EPYC).", "Together these used 64 vCPU-hours."]}}